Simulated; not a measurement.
{"formula": "SrRhGe3", "space_group": "I4mm", "property": "electron–phonon coupling and superconductivity", "method": {"name": "Harmonic phonons and their coupling to the electrons by linear response in r²SCAN, without spin–orbit coupling, and then the isotropic Eliashberg equations, with an assumed μ* of 0.13, the conventional value (arXiv:cond-mat/9604124), which we take at the phonons' root mean square energy", "program": "dft", "known_error": "In our tests on 39 superconductors it gave 0.3 to 5.5 times the measured transition temperature, and typically 1.3 times, on 20 its λ was typically 1.5 times the value inferred from experiment, and a few metals that hardly superconduct, or don't, got transitions of up to 12 K."}, "notes": ["The mesh of phonons stands for a supercell 13 Å wide. The electrons' smearing of 0.4 eV, with which the phonons were calculated, can hide a weak charge-density wave. For the sums over the Fermi surface, the phonons and their coupling were interpolated onto a much denser mesh.", "Our own script gets the gap at 0 K, which is Δ and not 2Δ, from the isotropic transition by Mitrović's fit, the coherence length from that gap, and the penetration depth from λ and the plasma energy, as means over directions for a crystal without defects."], "caution": "Some of these results are doubtful; see the notes after them.", "structure": {"cell": {"a": 4.454, "c": 10.135}, "sites": [["Sr", "2a", 0, 0, 0], ["Rh", "2a", 0, 0, 0.351], ["Ge", "2a", 0, 0, 0.5904], ["Ge", "4b", 0, 0.5, 0.2468]], "relaxed_in": "r²SCAN", "starting_structure": "a calculated one from the Open Quantum Materials Database"}, "values": {"electron_phonon_coupling_lambda": 0.45, "lambda_by_the_element_that_moves": {"Sr": 0.1, "Rh": 0.08, "Ge": 0.28}, "three_lowest_branches_share_of_lambda_percent": 32, "most_strongly_coupled_share_of_the_zone_that_gives_half_of_lambda_percent": 45, "superconducting_temperature_K": 0.57, "superconducting_temperature_at_other_mu_star_K": {"0.10": 1.1, "0.16": 0.24}, "superconducting_temperature_anisotropic_K": 0.6, "superconducting_temperature_by_mcmillans_formula_K": 0.66, "superconducting_temperature_by_allen_and_dynes_formula_K": 0.67, "superconducting_gap_meV": 0.087, "london_penetration_depth_nm": 56, "coherence_length_nm": 1100, "sommerfeld_coefficient_with_phonon_enhancement_mJ_per_K2_per_mol_of_formula_units": 5.8, "states_of_both_spins_at_fermi_level_per_eV_per_atom": 0.34, "plasma_energy_eV": 4.2, "root_mean_square_fermi_speed_1e6_m_per_s": 0.63, "coupling_weighted_logarithmic_mean_phonon_energy_meV": 14, "coupling_weighted_root_mean_square_phonon_energy_meV": 16, "lambda_times_mean_square_phonon_energy_meV2": 120, "phonon_energy_below_which_half_of_lambda_lies_meV": 14, "highest_phonon_energy_meV": 30}, "ground_state": {"method": "r²SCAN", "program": "dft", "energy_above_hull_meV_per_atom": 0, "magnetic_order": "none"}, "notes_on_the_results": {"notes": ["The anisotropic transition temperature is from equations that let the gap vary over the Fermi surface, and follow the density of states away from the Fermi level. At a quarter of that temperature, the middle 90% of the states at the Fermi level have gaps of 0.072 to 0.105 meV, a spread of 37% of their mean. With a transition under 1 K, that spread is unsure, and isn't among the values.", "With an eighth of the points on the mesh for the Fermi surface, λ comes out within 1%, and the transition within 0.1 K. The full mesh's density of states is within 3% of the converged one. The phonons' own mesh wasn't refined. At q = (0.5, 0, 0.5) in the reciprocal axes of the cell that is given, where a distortion would double the primitive cell, the phonons are merely interpolated, so an instability there could be missed."]}, "run_times": {"this_property": ["r²SCAN single point, 2 runs (5 atoms): 5 s (5×5×5 k-mesh) and 11 s (864 k-points) on 4 vCPUs (AMD EPYC).", "r²SCAN relaxation (5 atoms, 400 k-points, 2 steps): 9 s on 4 vCPUs (AMD EPYC).", "r²SCAN DFPT electron–phonon coupling with its ground state, Boltzmann resistivity and Eliashberg equations (5 atoms, 432 k-points, 16-point q-mesh, 8,192-point fine k- and q-mesh): 37 min on 16 vCPUs (AMD EPYC).", "Together these used 9.8 vCPU-hours."]}}